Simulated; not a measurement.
{"formula": "MnIrZnGa", "space_group": "F-43m", "property": "magnetocrystalline anisotropy and orbital moments", "method": {"name": "r²SCAN with spin–orbit coupling, by second variation with a local stand-in for r²SCAN's exchange–correlation kernel in the spins' response", "program": "dft", "known_error": "We haven't tested its orbital moments against measurements."}, "notes": ["Orbital moments are means over a site's atoms, within atomic spheres, in second variation, and positive where parallel to the atom's spin.", "The finest k-mesh has 729 points, with 44 empty bands and a smearing of 0.1 eV.", "The remaining notes are on the crystal's structure and ground state.", "r²SCAN can give a metal moments that are too large, or that the real one lacks, and can choose the wrong order."], "values": {"anisotropy_constant_MJ_per_m3": null, "spin_magnetisation_T": 0.8, "orbital_moments_μB": {"spins along a": {"Mn": 0.03, "Ir": 0.011, "Ga": 0.002}}}, "structure": {"cell": {"a": 6.052}, "sites": [["Mn", "4a", 0, 0, 0], ["Ir", "4b", 0.5, 0.5, 0.5], ["Zn", "4c", 0.25, 0.25, 0.25], ["Ga", "4d", 0.75, 0.75, 0.75]], "relaxed_in": "r²SCAN", "starting_structure": "a calculated one from the Open Quantum Materials Database"}, "ground_state": {"method": "r²SCAN", "program": "dft", "energy_above_hull_meV_per_atom": 24, "magnetic_order": "ferromagnetic"}, "notes_on_the_results": {"notes": ["Spin–orbit coupling is added to the collinear state by second variation. In r²SCAN the spin moments within atomic spheres are Mn 3.77, Ir 0.12, Zn −0.04, Ga −0.06 μB.", "The crystal and its order are cubic, so to second order in the coupling no direction is favoured. The fourth-order constant that is left isn't calculated. In a metal it is usually some hundredths of a MJ/m³, but can be much more where an atom has a large orbital moment."]}, "run_times": {"this_property": ["r²SCAN single point with force-theorem magnetic anisotropy (4 atoms, 9×9×9 k-mesh, spin-polarised): 19 s on 4 vCPUs (AMD EPYC)."]}}